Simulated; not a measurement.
{"title": "HCl breaking the Ge–Si back bond of (*Ge)(*Si)GeCl₂, on Si₀.₅Ge₀.₅(100)-(2×1), with one Cl on each dimer atom (after 1 HCl), at site 5", "sort": "cleavage of a back bond", "process": "chemical etching, by neutral molecules or atoms in a vacuum, with no ions, light or solvent", "equation": "(*Ge)(*Si)GeCl₂ + HCl(g) → (*Ge)GeCl₃ + *SiH", "notation": "A star marks an atom that is bound to the rest of the solid, a dot a dangling bond, and (g) one molecule or atom in the gas.", "surface": "Si₀.₅Ge₀.₅(100)-(2×1), with one Cl on each dimer atom. The surface had already been through (*Ge)(*Si)(*SiCl)GeCl + HCl(g) → (*Ge)(*Si)GeCl₂ + *SiHCl. Each earlier step gave the lowest such product that a search found, whatever its barrier.", "molecules": ["HCl, hydrogen chloride"], "series": [{"series": "A molecule breaks one of a surface atom's bonds (the etchant: HCl; the proton's relay: none; the surface: Si₀.₅Ge₀.₅(100)-(2×1), with one Cl on each dimer atom; the site: 5; the atom's end groups: Cl₂; the atom's bonds to the solid: 2; the earlier steps: 1 × HCl; the kind of bond: one to the solid)", "what_changes": "the bond", "here": "to *Si (a back bond)"}, {"series": "A molecule breaks one of a surface atom's bonds (the etchant: HCl; the proton's relay: none; the atom's end groups: Cl₂; the atom's bonds to the solid: 2; the earlier steps: 1 × HCl; the kind of bond: one to the solid)", "what_changes": "the surface and its site, and where an atom has unlike bonds the one that breaks", "here": "Si₀.₅Ge₀.₅(100)-(2×1), with one Cl on each dimer atom; site 5; (*Ge)(*Si)GeCl₂; bond to *Si (a back bond)"}, {"series": "A molecule breaks one of a surface atom's bonds (the etchant: HCl; the proton's relay: none; the surface: Si₀.₅Ge₀.₅(100)-(2×1), with one Cl on each dimer atom; the site: 5; the atom's end groups at first: Cl; the kind of bond: one to the solid; the earlier steps' gas: HCl)", "what_changes": "the number of earlier steps on that atom, and where an atom has unlike bonds the one that breaks", "here": "1, (*Ge)(*Si)GeCl₂, bond to *Si (a back bond)"}], "method": {"slab": "The slab was cut from the bulk crystal, with 7 atomic layers and an H-capped back. The lowest 2 layers and their H are held. For this record DFT relaxed all but the 32 held atoms of the slab's 82 (Ge₂₈Si₂₈H₁₇Cl₉), in a periodic cell of 11.07 by 11.07 Å at 90° (1.22 nm²) that is 27.5 Å high. The cell's sides and the held atoms' places were set beforehand, with our DFT code, another plane-wave PAW code.", "dft": "Plane-wave PAW DFT in VASP 6.6.1, with a cutoff of 500 eV, a 2×2 mesh of k-points shifted from Γ by 0.5 and 0.5 of a step, Gaussian smearing of 0.01 eV and a dipole correction. Each gas is one molecule in a box, at the same cutoff. The PAW datasets are VASP's Cl_h, Ge_GW, Ge_d, H_GW and Si, whose projectors are applied in real space on slabs. Of an element's two, the one with the d shell as valence is for its atoms in the bonds that the search named, those that leave, those bound to N, O or F before the step, and a gas's. Structures were converged on r²SCAN+rVV10's own forces, to 0.03 eV/Å unless a doubt says otherwise, by our optimiser, in which a learned potential only chooses the next point. A few later relaxations took BFGS steps instead. Each energy is then a single point from a fresh start, with its total moment held at a whole number. Where a closed shell on a slab had orbitals that polarise easily, or a narrow gap, a start with opposed moments was tried too, and a triplet if that won, if the gap was narrow or, in r²SCAN+rVV10, if one atom had filled and empty levels close together. A molecule with a small gap was tried at other total moments. Other methods began from r²SCAN+rVV10's moments, and on a slab kept an open shell's total. The lowest state is given, and that search can miss a lower one. The values in HSE06-D3(BJ), rev-vdW-DF2 and RPBE are such single points on r²SCAN+rVV10's structures, and not those methods' own minima or saddles. RPBE has no dispersion term, so can put a state that dispersion binds, as it does a large adsorbed molecule, far too high. Short launches in RPBE start each run, seed its spins, and print the charges of r²SCAN+rVV10's orbitals, which they then hold still. Their energies and forces, of which VASP can warn, aren't used. HSE06's exact exchange is on VASP's coarser grid (PRECFOCK = Fast), which by an estimate puts about 1% of such cases off by 0.02 to 0.05 eV, or over 10% of a small value.", "search": "Paths were searched with the potential PET-MAD (PET-MAD-S 1.6, learned from r²SCAN without spin), with D3(BJ) added. From 1 choice of reacting atoms it relaxed 95 poses with the bonds half made, tried to climb from 1 of them to saddles, and drove the bonds from 10 other starts, and found 4 paths, repeats included. 4 of the lowest paths were then tried in DFT. The record gives one that runs downhill from the gas if there is one, and otherwise the lowest, preferring those without side reactions. Each saddle has a negative curvature in DFT, and was followed down on both sides. A lower path, or another reaction altogether, may exist. Any barrier between the gas and the path's start wasn't searched for in DFT. Beside those counts, a second search from 21 new starts, with another learned potential, offered DFT one further path. The lowest product was also sought by a second search, from new starts. DFT also relaxed another form of the surface before the step, which was built by exchanging the places of unlike groups on one or two atoms.", "clusters": "A value “on a cluster” is the slab's in HSE06-D3(BJ), plus the named method's less HSE06-D3(BJ)'s on H13Cl3Ge2Si4, which is cut from each structure around the reacting atoms, with H on its 12 cut bonds. A gas is its own cluster. Those runs are PySCF's, all-electron and scalar-relativistic (X2C), with density fitting and no counterpoise correction. The functionals are in x2c-TZVPPall with added diffuse functions, and the VV10 and rVV10 terms are evaluated on densities that were converged without them. CCSD(T) is on restricted Hartree–Fock orbitals in x2c-TZVPPall, with a frozen core, and without the empty natural orbitals that MP2 and HSE06 hardly fill. MP2 adds those orbitals and the step to x2c-QZVPPall with diffuse functions, without extrapolating. Whatever the cluster leaves out, such as most of a molecule's binding by dispersion, stays the hybrid's. As a test of the cut, the change from r²SCAN+rVV10 to HSE06-D3(BJ) in the barrier differs by 0.06 eV between cluster and slab, or 3% of that value. In six steps of deposition, ωB97M-V's values on a cluster lay a mean 0.07 eV (6%) from its values on the whole slab in our DFT code, mostly binding more, and 0.19 eV (25%) for one adsorption.", "zero_point_terms": "They are harmonic, from the vibrations of 10 atoms at and around the reacting bonds, with all the others held. DFT's are from central differences of 0.03 Å, which soften the turning of an X–H, so that a free H₂'s or HF's reads up to about 200i cm⁻¹. "}, "known_errors": ["Where 17 saddles from the same search were set against experiments, mostly for small molecules on silicon and metals, r²SCAN+rVV10's energy from the gas was off by 0.38 eV on average (70% of their mean size), and too low in 16. Against seven measured activation energies of eliminations from silanes, halodisilanes and germanes in the gas, r²SCAN+rVV10 with zero-point terms was off by 0.18 eV on average (8%), and missed our mark on the changes between like reactions (0.28 eV off, or about 100% of their mean size). On those molecules ωB97M-V (7%) and CCSD(T) (5%) met our marks. The highest step of one atom's removal didn't predict the measured activation energies of eight whole etches of Si and SiO₂, and missed our mark. Three of those, all by halogens or their atoms, had a stage for which no path to a stable product was found, and the other five were off by 0.8 eV on average (about 80%). These checks, and any counts of repeated searches, are from calculations in our DFT code, another code. The quickest 26 of 28 steps that were searched afresh in both codes had the same sort of outcome, though in one a search found only a part of the path. Their r²SCAN+rVV10 barriers and other energies differed by a mean 0.018 eV (under 2%), and by at most 0.05 eV but for two reaction energies (0.13 and 0.28 eV), whose searches probably found different products. The other 2 weren't compared.", "In a random 44 steps with a whole barrier, a harder search from another seed moved that by a mean 0.04 eV (3%), and lowered no highest saddle by over 0.05 eV, but in two it found only a barrier 0.3 or 0.5 eV (5 or 48%) higher. Of eight with a partial or stray path, it lowered one by 1.05 eV (75% of those barriers' mean). Of 11 with no barrier, it gave a saddle in one. ", "Energies are electronic ones, extrapolated to no smearing, with no zero-point, thermal or entropy terms and no spin–orbit coupling. They hold for this slab and coverage, and the slab's size wasn't varied for this case.", "A surface that earlier steps prepared may not be in its lowest form. "], "doubts": ["The alloy is one random arrangement, with each layer half Ge and every dimer Si–Ge, whereas Ge gathers at a real face.", "Some of these results are doubtful; see the notes after them."], "reacting_bonds": {"mechanism_searched": "The reacting Ge atom gains Cl, and the Si atom from which it parts gains H.", "site_and_mechanism": "directly", "bonds_to_form": ["Ge54–Cl83", "Si43–H84"], "bonds_to_break": ["Cl83–H84", "Ge54–Si43"]}, "outcome": "One saddle was found on the path.", "values": [{"quantity": "barrier", "definition": "The energy of the saddle less that of the path's start.", "eV": {"r²SCAN+rVV10": 1.75, "CCSD(T) on a cluster": 2.32, "HSE06-D3(BJ)": 1.96, "rev-vdW-DF2": 1.58, "RPBE": 2.09, "ωB97M-V on a cluster": 2.26}, "agreement": "The slab's 3 methods with dispersion span 0.38 eV, or 22% of r²SCAN+rVV10's value.", "zero_point_term_to_add_eV": {"r²SCAN+rVV10": -0.08}}, {"quantity": "saddle's energy from the gas", "definition": "The energy of the saddle less that of the reactants apart. It's negative where the saddle lies below the gas's level.", "eV": {"r²SCAN+rVV10": 1.54, "CCSD(T) on a cluster": 2.15, "HSE06-D3(BJ)": 1.76, "rev-vdW-DF2": 1.39, "RPBE": 2.16, "ωB97M-V on a cluster": 2.08}, "agreement": "The slab's 3 methods with dispersion agree on the sign, and span 0.37 eV, or 24% of r²SCAN+rVV10's value. RPBE, without dispersion, has the same sign as r²SCAN+rVV10.", "zero_point_term_to_add_eV": {"r²SCAN+rVV10": -0.05}}, {"quantity": "reverse barrier", "definition": "The energy of the saddle less that of the path's end.", "eV": {"r²SCAN+rVV10": 1.97, "CCSD(T) on a cluster": 2.41, "HSE06-D3(BJ)": 2.02, "rev-vdW-DF2": 1.78, "RPBE": 1.89, "ωB97M-V on a cluster": 2.43}, "agreement": "The slab's 3 methods with dispersion span 0.24 eV, or 12% of r²SCAN+rVV10's value.", "zero_point_term_to_add_eV": {"r²SCAN+rVV10": -0.12}}, {"quantity": "largest rise", "definition": "Each method's own largest rise from one state to a later one, between the reactants and the products, among the states that it calculated. In r²SCAN+rVV10 it's from the path's start to the saddle.", "eV": {"r²SCAN+rVV10": 1.75, "CCSD(T) on a cluster": 2.32, "HSE06-D3(BJ)": 1.96, "rev-vdW-DF2": 1.58, "RPBE": 2.16, "ωB97M-V on a cluster": 2.26}, "agreement": "The slab's 3 methods with dispersion span 0.38 eV, or 22% of r²SCAN+rVV10's value.", "zero_point_term_to_add_eV": {"r²SCAN+rVV10": -0.08}}, {"quantity": "adsorption energy", "definition": "The energy of the path's start less that of the reactants apart. It's negative where the gas binds, before it reacts. Only places near the reacting sites were searched.", "eV": {"r²SCAN+rVV10": -0.21, "CCSD(T) on a cluster": -0.17, "HSE06-D3(BJ)": -0.2, "rev-vdW-DF2": -0.19, "RPBE": 0.07, "ωB97M-V on a cluster": -0.18}, "agreement": "The slab's 3 methods with dispersion agree on the sign, and span 0.02 eV, or 10% of r²SCAN+rVV10's value. RPBE, without dispersion, has the opposite sign to r²SCAN+rVV10.", "zero_point_term_to_add_eV": {"r²SCAN+rVV10": 0.03}}, {"quantity": "reaction energy"}, {"quantity": "reaction energy, from a lower form of the surface"}], "rate_constants": {"about": "log₁₀ of rates in s⁻¹ over one saddle at one site, by harmonic transition-state theory. Each takes its method's energies, and r²SCAN+rVV10's quantum vibrations of the atoms that the zero-point terms cover, with those under 50 cm⁻¹ raised to that. The spread is that of the methods with dispersion. It isn't the whole error, since tunnelling, other paths, anharmonic motion and the other atoms' entropy are left out. None is given where a barrier is too low for the theory, or from a molecule that the method binds by under 3kT. They haven't been checked against measurements, and aren't rates of growth or etching.", "tables": [{"of": "From the gas over the saddle. It's for a free site and an ideal gas at 1 Torr, and holds while adsorbed molecules mostly desorb again. None is given where they would mostly fill the site.", "rates": [{"celsius": 25, "log10_per_second": {"r²SCAN+rVV10": -22.8, "CCSD(T) on a cluster": -33.1, "HSE06-D3(BJ)": -26.4, "rev-vdW-DF2": -20.1, "RPBE": -33.2, "ωB97M-V on a cluster": -31.8}, "spread_in_decades": 13.0}, {"celsius": 250, "log10_per_second": {"r²SCAN+rVV10": -11.9, "CCSD(T) on a cluster": -17.8, "HSE06-D3(BJ)": -14.0, "rev-vdW-DF2": -10.4, "RPBE": -17.9, "ωB97M-V on a cluster": -17.1}, "spread_in_decades": 7.4}, {"celsius": 600, "log10_per_second": {"r²SCAN+rVV10": -6.0, "CCSD(T) on a cluster": -9.5, "HSE06-D3(BJ)": -7.2, "rev-vdW-DF2": -5.1, "RPBE": -9.6, "ωB97M-V on a cluster": -9.1}, "spread_in_decades": 4.4}]}, {"of": "From the path's start over the saddle. The molecule can desorb instead, so this doesn't rank gases by how readily they react.", "rates": [{"celsius": 25, "log10_per_second": {"r²SCAN+rVV10": -16.8, "CCSD(T) on a cluster": -26.5, "HSE06-D3(BJ)": -20.3, "rev-vdW-DF2": -13.9, "RPBE": null, "ωB97M-V on a cluster": -25.4}, "spread_in_decades": 12.6}, {"celsius": 250, "log10_per_second": {"r²SCAN+rVV10": -4.8, "CCSD(T) on a cluster": -10.3, "HSE06-D3(BJ)": -6.8, "rev-vdW-DF2": -3.1, "RPBE": null, "ωB97M-V on a cluster": -9.7}, "spread_in_decades": 7.2}]}, {"of": "Backwards from the path's end over the saddle.", "rates": [{"celsius": 25, "log10_per_second": {"r²SCAN+rVV10": -18.6, "CCSD(T) on a cluster": -26.2, "HSE06-D3(BJ)": -19.6, "rev-vdW-DF2": -15.5, "RPBE": -17.3, "ωB97M-V on a cluster": -26.5}, "spread_in_decades": 11.0}, {"celsius": 250, "log10_per_second": {"r²SCAN+rVV10": -5.0, "CCSD(T) on a cluster": -9.3, "HSE06-D3(BJ)": -5.6, "rev-vdW-DF2": -3.2, "RPBE": -4.3, "ωB97M-V on a cluster": -9.5}, "spread_in_decades": 6.3}, {"celsius": 600, "log10_per_second": {"r²SCAN+rVV10": 2.3, "CCSD(T) on a cluster": -0.3, "HSE06-D3(BJ)": 2.0, "rev-vdW-DF2": 3.4, "RPBE": 2.8, "ωB97M-V on a cluster": -0.4}, "spread_in_decades": 3.8}]}]}, "notes": ["A separate search over sites and conformers found no product of this equation alone that lies more than 0.05 eV below this path's."], "states": {"about": "All of these are r²SCAN+rVV10's, unless a key names another method. An atom's number is its place in the cell, and a bonded neighbour is any atom within about 1.3 times the sum of the covalent radii, which at a saddle can be a mere contact. Energies count from the surface before the step, with any arriving gas far away. An imaginary wavenumber is from DFT's curvature along a direction that the optimiser's model gave, so its size is roughly a lower limit. Stiff vibrations are the harmonic ones above 1300 cm⁻¹, of the atoms around the reacting bonds alone. A slab's gap and edges are those of the whole thin slab at its k-points, surface states and underside included, so they aren't the material's own. Those points omit Γ, so they can overstate even the slab's gap, and serve only to compare states. Where a molecule has no bound empty level, its LUMO is a state of its box. The dipole is the whole cell's, and is positive where its positive end is on top. Bader's charges are left out where their basins were doubtful, and on a slab with covalent bonds between like atoms, where their signs can mislead. Hirshfeld's are on another scale, and are usually several times smaller. ", "in_order": [{"state": "the surface before the step", "is": "a minimum", "lengths_Å": {"Ge54–Si43": 2.41}, "bonded_neighbours_Å": {"Si43": "Si51 2.34, Si35 2.37, Si34 2.40, Ge54 2.41", "Ge54": "Cl81 2.17, Cl78 2.18, Si43 2.41, Ge46 2.45"}, "hirshfeld_charges_e": {"Si43": 0.0, "Ge54": 0.2}, "gap_eV": {"r²SCAN+rVV10": 1.52, "HSE06-D3(BJ)": 1.94}, "band_edges_from_the_vacuum_eV": {"r²SCAN+rVV10": {"highest_filled": -6.32, "lowest_empty": -4.79}, "HSE06-D3(BJ)": {"highest_filled": -6.6, "lowest_empty": -4.67}}, "dipole_e_Å": -0.91}, {"state": "the arriving gas", "is": "a molecule of HCl", "lengths_Å": {"Cl83–H84": 1.28}, "stiff_vibrations_per_cm": [2979], "bonded_neighbours_Å": {"Cl83": "H84 1.28", "H84": "Cl83 1.28"}, "hirshfeld_charges_e": {"Cl83": -0.11, "H84": 0.11}, "homo_lumo_gap_eV": {"r²SCAN+rVV10": 7.79, "HSE06-D3(BJ)": 8.3}}, {"state": "the path's start", "is": "a minimum", "energy_eV": -0.21, "lengths_Å": {"Ge54–Cl83": 4.97, "Si43–H84": 4.92, "Cl83–H84": 1.28, "Ge54–Si43": 2.41}, "stiff_vibrations_per_cm": [2884], "bonded_neighbours_Å": {"Si43": "Si51 2.34, Si35 2.37, Si34 2.39, Ge54 2.41", "Ge54": "Cl81 2.17, Cl78 2.20, Si43 2.41, Ge46 2.45", "Cl83": "H84 1.28", "H84": "Cl83 1.28"}, "hirshfeld_charges_e": {"Si43": 0.0, "Ge54": 0.2, "Cl83": -0.12, "H84": 0.06}, "gap_eV": {"r²SCAN+rVV10": 1.52, "HSE06-D3(BJ)": 1.94}, "dipole_e_Å": -1.1}, {"state": "the saddle", "is": "a saddle", "energy_eV": 1.54, "lengths_Å": {"Ge54–Cl83": 2.49, "Si43–H84": 1.85, "Cl83–H84": 1.47, "Ge54–Si43": 3.11}, "angles_deg": {"H84–Cl83–Ge54": 66, "Si43–Ge54–Cl83": 70, "Cl83–H84–Si43": 158, "Ge54–Si43–H84": 48}, "imaginary_wavenumber_per_cm": 670, "bonded_neighbours_Å": {"Si43": "H84 1.85, Si51 2.37, Si34 2.38, Si35 2.38", "Ge54": "Cl81 2.16, Cl78 2.20, Cl83 2.49, Ge46 2.49", "Cl83": "H84 1.47, Ge54 2.49", "H84": "Cl83 1.47, Si43 1.85"}, "hirshfeld_charges_e": {"Si43": -0.04, "Ge54": 0.26, "Cl83": 0.0, "H84": 0.0}, "gap_eV": {"r²SCAN+rVV10": 0.76, "HSE06-D3(BJ)": 1.13}, "dipole_e_Å": -0.86}, {"state": "the path's end", "is": "a minimum", "energy_eV": -0.42, "lengths_Å": {"Ge54–Cl83": 2.15, "Si43–H84": 1.48, "Cl83–H84": 2.73, "Ge54–Si43": 3.96}, "stiff_vibrations_per_cm": [2214], "bonded_neighbours_Å": {"Si43": "H84 1.48, Si51 2.35, Si34 2.35, Si35 2.35", "Ge54": "Cl83 2.15, Cl81 2.15, Cl78 2.15, Ge46 2.49", "Cl83": "Ge54 2.15", "H84": "Si43 1.48"}, "hirshfeld_charges_e": {"Si43": 0.04, "Ge54": 0.29, "Cl83": -0.08, "H84": -0.09}, "gap_eV": {"r²SCAN+rVV10": 1.67, "HSE06-D3(BJ)": 2.08}, "dipole_e_Å": -0.92}]}, "structures": {"about": "Positions in Å of the reacting groups and the atoms that hold them, with the vacuum along +z. The minima and saddles are r²SCAN+rVV10's. The slab is periodic in its plane, so two bonded atoms may be printed a cell apart.", "the path's start": "Si34 5.54 8.28 12.67; Si35 2.73 11.05 12.41; Si43 4.11 9.79 13.86; Ge46 1.28 6.95 13.97; Si51 5.02 11.51 15.15; Ge54 2.74 8.41 15.29; Cl78 4.26 7.02 16.04; Cl81 2.17 9.05 17.29; Cl83 5.38 8.17 19.49; H84 4.98 7.88 18.31", "the saddle": "Si34 5.51 8.33 12.66; Si35 2.74 11.01 12.47; Si43 4.04 9.68 13.96; Ge46 1.20 6.84 13.93; Si51 5.03 11.53 15.06; Ge54 2.62 7.62 15.81; Cl78 2.82 5.57 16.57; Cl81 1.61 8.56 17.47; Cl83 4.87 8.16 16.73; H84 4.41 9.08 15.67", "the path's end": "Si34 5.55 8.30 12.57; Si35 2.77 11.09 12.34; Si43 4.12 9.75 13.73; Ge46 1.23 6.83 14.10; Si51 5.00 11.44 15.10; Ge54 2.29 7.34 16.29; Cl78 2.60 5.32 16.98; Cl81 0.91 8.26 17.67; Cl83 4.18 8.28 16.72; H84 3.05 8.90 14.30"}, "notes_on_the_results": {"doubts": ["The layer is crowded, with a Cl of the reacting atom 2.95 Å from another atom's, and the energies include that strain or its relief.", "Another proposed path, which might be lower, came to nothing in DFT. It reacted in another way first."]}, "run_times": ["search for the lowest product with the learned potential PET-MAD and D3(BJ), 2 runs (82 to 84 atoms): 159 to 179 s each on 16 vCPUs (AMD EPYC, Intel Xeon).", "relaxations with the learned potential PET-MAD and D3(BJ) (82 atoms): 192 s on 8 vCPUs (AMD EPYC).", "search for the step's paths with the learned potential PET-MAD and D3(BJ) (84 atoms): 854 s on 16 vCPUs (AMD EPYC).", "starts for a second search with the learned potential PET-MAD and D3(BJ) (84 atoms): 201 s on 8 vCPUs (AMD EPYC).", "searches for saddles and their ends with a learned potential, and not DFT (84 atoms): 24 s on one shared H100.", "single points on a second search's paths with the learned potential PET-MAD and D3(BJ) (84 atoms): 31 s on 4 vCPUs (AMD EPYC).", "first guesses at the step's saddles with the learned potential PET-MAD and D3(BJ) (84 atoms): 159 s on 16 vCPUs (AMD EPYC).", "relaxations with a learned potential, and not DFT (84 atoms): 39 s on one shared H100.", "checks of the proposed structures with the learned potential PET-MAD and D3(BJ) (84 atoms): 21 s on 8 vCPUs (Intel Xeon).", "single points of a molecule or a capped cluster in HSE06-D3(BJ), ωB97M-V, r²SCAN+rVV10, in a triple-zeta basis, in PySCF, 2 runs (2 to 20 atoms): 6 to 169 s each on 8 vCPUs (AMD EPYC, Intel Xeon).", "CCSD(T) of a molecule or a capped cluster in a triple-zeta basis, with MP2 in a quadruple-zeta one, in PySCF (20 atoms): 2,019 s on 16 vCPUs (AMD EPYC).", "CCSD(T) of a molecule or a capped cluster in a triple-zeta basis, with MP2 in a quadruple-zeta one, in PySCF (2 atoms): 8 s on 8 vCPUs (AMD EPYC).", "single points of a molecule or a capped cluster in HSE06-D3(BJ), ωB97M-V, r²SCAN+rVV10, in a triple-zeta basis, in PySCF, 3 runs (22 atoms): 149 to 217 s each on 16 vCPUs (AMD EPYC).", "CCSD(T) of a molecule or a capped cluster in a triple-zeta basis, with MP2 in a quadruple-zeta one, in PySCF, in which at least one calculation stopped for want of memory, 3 runs (22 atoms): 68 to 121 s each on 16 vCPUs (AMD EPYC, Intel Xeon).", "CCSD(T) of a molecule or a capped cluster in a triple-zeta basis, with MP2 in a quadruple-zeta one, in PySCF, 3 runs (22 atoms): 1,241 to 1,514 s each on 32 vCPUs (AMD EPYC, Intel Xeon)."]}